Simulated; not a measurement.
{"formula": "FrPoF6", "space_group": "R-3m", "property": "Bader charges", "method": {"name": "r²SCAN, with Bader's analysis of the density", "program": "our DFT code", "known_error": "In our tests on over 100 crystals, our DFT code's and VASP's mean charges of an element differed by 0.01 e in the median, and by about 0.3 e at most, in perchlorates, where our DFT code's match a calculation with all the electrons."}, "notes": ["A Bader charge is not an oxidation state: in a salt it's usually smaller, and in an alloy it also counts how the atoms share the space.", "Our own script averages the atoms' charges, and gives any maximum of the density on a bond between two like atoms of a non-metal or metalloid to those atoms.", "The values leave out spin–orbit coupling.", "The remaining notes are on the crystal's structure and ground state.", "Nearly all the compounds of Fr and Po from which the hull is built are copies of like elements' compounds, so a missing competing phase is likelier than usual.", "Without spin–orbit coupling, the gap in r²SCAN of a compound of Pb, Bi or Po can be far wider than the real one, as it is in PbTe and Bi₂Te₃.", "r²SCAN can choose the wrong magnetic order, or give one to a crystal that really has none."], "caution": "The crystal's structure or ground state is in some doubt; see the notes after the results.", "values": {"mean_charges_e": {"Fr": 0.98, "Po": 3.05, "F": -0.67}, "mean_basin_volumes_Å3": {"Fr": 40.7, "Po": 13.2, "F": 18.7}}, "structure": {"cell": {"a": 8.346, "c": 8.448}, "sites": [["Fr", "3a", 0, 0, 0], ["Po", "3b", 0, 0, 0.5], ["F", "18h", 0.1141, 0.8859, 0.6447]], "relaxed_in": "r²SCAN", "starting_structure": "a guess, made by putting other elements into another crystal's structure, with its cell estimated from like compounds, by learned potentials and a fit to DFT's volumes"}, "ground_state": {"method": "r²SCAN", "program": "our DFT code", "energy_above_hull_meV_per_atom": 0, "magnetic_order": "ferromagnetic", "kind_of_order_is_decided_in_this_method": false}, "notes_on_the_results": {"notes": ["The basins leave out 2% of the cell, where the density is under 0.001 electrons per bohr³.", "The remaining notes are on the crystal's structure and ground state.", "The magnetic order is undecided, since a rougher run with opposed spins, which are slight within the atomic spheres, ended near or below parallel spins and wasn't followed up."]}, "run_times": {"this_property": ["Our DFT code, r²SCAN single point with Bader charges (8 atoms, 250 k-points, spin-polarised): 29 s on 4 vCPUs (AMD EPYC)."]}}